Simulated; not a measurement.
{"formula": "CrCoRh2", "space_group": "I4/mmm", "property": "relaxed structure and formation energy", "method": {"name": "r²SCAN", "program": "dft", "known_error": "On magnetic metals in our tests, it missed measured formation enthalpies by 0.08 eV per atom and volumes by 2% on average. Its competing phases and elements may have used any of our builds. Put on one zero, their energies agreed within 0.13 meV per atom in nine of ten, but about one magnetic run in fifty ended in another state."}, "notes": ["A learned potential took the relaxation's first steps, and DFT finished it. No distortion of lower symmetry was looked for, except any that an order of spins or orbitals brings, so the crystal may be unstable against one.", "The hull is built from a list of measured and predicted phases of these elements, in the same method. Most of those were relaxed by a learned potential and then loosely by DFT, which in a few left the potential's cell as it was.", "In our tests the cohesive energies of 22 transition metals missed by 0.4 eV per atom on average, and a compound carries its elements' errors in proportion.", "The states at the Fermi level are averaged over about 0.1 eV.", "The formation energy is relative to antiferromagnetic bcc Cr, ferromagnetic fcc Co (lower in r²SCAN than its usual form) and fcc Rh.", "Our list of phases has no other structure of this formula, so none was compared.", "r²SCAN puts the magnetic metals Cr, Fe and Co too low in energy beside many of their compounds, so one that has been made can seem unstable, most of all where that element is among its competing phases. In our tests, the formation energies of CoSb, Co₂P, Zr₂Co, HfCo₂, FeGe, FeSi and Cr₃Si lay about 0.1 to 0.2 eV per atom above measured ones, but those of Pt's alloys with Cr or Fe (CrPt₃, FePt, FePt₃ and Fe₃Pt) lay about as far below.", "r²SCAN can give a metal moments that are too large, or that the real one lacks, and can choose the wrong order."], "structure": {"cell": {"a": 3.857, "c": 7.076}, "sites": [["Cr", "2a", 0, 0, 0], ["Co", "2b", 0, 0, 0.5], ["Rh", "4d", 0, 0.5, 0.25]], "relaxed_in": "r²SCAN", "before_relaxation": {"source": "a calculated one from the Alexandria database", "space_group": "I4/mmm", "cell": {"a": 3.797, "c": 7.214}, "sites": [["Cr", "2a", 0, 0, 0], ["Co", "2b", 0, 0, 0.5], ["Rh", "4d", 0, 0.5, 0.25]]}}, "values": {"formation_energy_eV_per_atom": -0.069, "energy_above_hull_meV_per_atom": 46, "cohesive_energy_eV_per_atom": 4.84, "band_gap_eV": 0.0, "states_at_fermi_level_per_eV_per_atom": 0.72, "unenhanced_sommerfeld_coefficient_mJ_per_K2_per_mol_of_atoms": 1.69, "density_g_per_cm3": 9.99, "volume_Å3_per_atom": 13.16, "magnetic_order": "ferrimagnetic", "kind_of_order_is_decided_in_this_method": true, "net_moment_μB_per_formula_unit": 0.22, "dimensions_of_bonding": 3, "is_polar": false, "nearest_neighbours_Å": {"Co–Rh": 2.62, "Cr–Rh": 2.62}, "neighbours": {"Cr": "8 Rh at 2.62 Å and 4 Co at 2.73 Å [cuboctahedron]", "Co": "8 Rh at 2.62 Å and 4 Cr at 2.73 Å [cuboctahedron]", "Rh": "4 Cr at 2.62 Å, 4 Co at 2.62 Å and 4 Rh at 2.73 Å [cuboctahedron]"}, "shortest_distances_of_other_pairs_Å": {"Cr–Cr": 3.86, "Co–Co": 3.86}, "lowest_mixture_of_other_formulas": [{"formula": "CrRh3", "space_group": "Pm-3m", "share_of_atoms": 0.5, "formation_energy_eV_per_atom": -0.155, "structure_is_from": "the Materials Project"}, {"formula": "CrRh", "space_group": "P4/mmm", "share_of_atoms": 0.25, "formation_energy_eV_per_atom": -0.15, "structure_is_by_analogy": true}, {"formula": "Co", "share_of_atoms": 0.25}], "energy_above_that_mixture_meV_per_atom": 46}, "run_times": {"relaxation_and_ground_state": ["The learned potential PET-OMat, first guess at the structure, which DFT may not use (4 atoms): 18 s on 4 vCPUs (AMD EPYC).", "r²SCAN single point, 10 runs: from 7 s (4 atoms, 200 k-points, spin-polarised) to 54 s (8 atoms, 300 k-points, spin-polarised, light settings) on 4 vCPUs (AMD EPYC), summing to 2.9 min.", "r²SCAN single point, 3 runs (16 atoms, spin-polarised, light settings): from 9 s (150 k-points) to 20 s (256 k-points) on 16 vCPUs (AMD EPYC), summing to 42 s.", "r²SCAN relaxation, 2 runs (4 atoms, 800 k-points, spin-polarised): 22 s (5 steps) and 29 s (8 steps) on 4 vCPUs (AMD EPYC).", "r²SCAN relaxation, 2 runs (4 atoms, 3,888 k-points, spin-polarised, 4 steps): 14 to 18 s each on 16 vCPUs (AMD EPYC).", "r²SCAN single point with band energies (4 atoms, 3,888 k-points, bands at 336 k-points, spin-polarised): 10 s on 16 vCPUs (AMD EPYC).", "Together these used 39 vCPU-minutes."]}}